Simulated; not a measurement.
{"formula": "PrFe4As12", "space_group": "Im-3", "property": "plasma frequency and Fermi velocity", "method": {"name": "r²SCAN", "program": "Our DFT code and BoltzTraP2 26.3.1", "known_error": "In our tests on 28 metals, its plasma frequencies missed the measured ones by 13% in the median and were mostly too high, most of all in the magnets Fe and FeSn, at 1.7 and 2.6 times the measured."}, "notes": ["BoltzTraP2 interpolated the bands from 45 irreducible k-points. The sums over the Fermi surface are at 300 K, without spin–orbit coupling. The plasma frequency is Drude's, unscreened. All electrons are taken to have one mean free path λ, which isn't calculated. Correlations that make electrons heavier are left out.", "These are the figures of the magnetic order that is given, and can change much with that order.", "The remaining notes are on the crystal's structure and ground state.", "Pr is calculated as trivalent, with its 4f electrons held in the core, so their moment and levels are left out. Its PAW file is pslibrary's, regenerated with an added f projector that was set by agreement with VASP."], "caution": "The crystal's structure or ground state is in some doubt; see the notes after the results.", "structure": {"cell": {"a": 8.305}, "sites": [["Pr", "2a", 0, 0, 0], ["Fe", "8c", 0.25, 0.25, 0.25], ["As", "24g", 0, 0.155, 0.344]], "relaxed_in": "r²SCAN", "starting_structure": "a calculated one from the Materials Project"}, "values": {"plasma_frequency_eV": 1.3, "rms_fermi_velocity_1e5_m_per_s": 1.89, "resistivity_times_mean_free_path_1e-16_ohm_m2": 65.7, "spin_polarisation_of_current_percent": -55}, "ground_state": {"method": "r²SCAN", "program": "our DFT code", "energy_above_hull_meV_per_atom": 0, "magnetic_order_without_4f_moments": "ferromagnetic", "kind_of_order_is_decided_in_this_method": false}, "notes_on_the_results": {"notes": ["The mean plasma frequency is 0.62 eV for the majority spin and 1.14 eV for the minority spin, which add in squares. In these sums the two spins have 0.01 and 0.30 states per eV and atom, with root-mean-square velocities of 6.13 and 1.68 × 10⁵ m/s. With one relaxation time, the current's spin polarisation is 55%, in favour of the minority spin.", "The remaining notes are on the crystal's structure and ground state.", "The magnetic order is undecided, since the lowest states are too close to rank with confidence. DFT often gives a metal weak moments, outside its 4f shells, that the real one lacks, so this one's may not be real. In the real crystal, ordered 4f spins can induce such weak moments, and set their order."]}, "run_times": {"this_property": ["Our DFT code, r²SCAN single point with band energies, 3 runs (17 atoms, 432 k-points, spin-polarised): from 22 s (bands at 45 k-points) to 95 s (bands at 320 k-points) on 16 vCPUs (AMD EPYC), summing to 2.4 min.", "BoltzTraP2, band interpolation and Boltzmann transport, 2 runs (17 atoms, 13 bands): 5 s (23 irreducible k-points) and 5 s (45 irreducible k-points) on 4 vCPUs (AMD EPYC).", "Together these used 39 vCPU-minutes."]}}